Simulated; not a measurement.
{"subject": "a clean grain boundary", "material": "Nb (bcc)", "boundary": "Σ33 (118)[1-10] symmetric tilt boundary", "method": "Plane-wave PAW DFT in our DFT code, at 0 K, without vibrations or spin–orbit coupling. The cell is a periodic bicrystal of 62 atoms, with two equivalent boundaries about 13 Å apart. r²SCAN relaxed its atoms (to 0.01 eV/Å, from a shaken start in place of the program's test for saddles) and its third vector, with the other two held at r²SCAN's bulk lattice. The boundary's energy is the bicrystal's excess over the perfect crystal, on the same k-points in the plane. The work of separation is the energy to part one boundary into two faces in the same repeat, so it has no plastic work and no larger reconstruction. The faces are as the cut leaves them, and may keep part of the boundary. r²SCAN relaxed the faces on a coarser mesh, and their energy is on the bicrystal's. The values in PBEsol and RPBE are single points on r²SCAN's structures, scaled evenly to each method's own bulk volume. The bicrystal's mesh has 80 k-points, a Gaussian smearing of 0.15 eV is extrapolated to none, and the smooth cutoff's middle is 450 eV in r²SCAN, 450 eV in PBEsol and 450 eV in RPBE. The search for lower electronic states was on for these energies.", "search": "Potentials only proposed the structures. 903 trials, many with annealing, varied the grains' slide and the boundary's number of atoms, in repeats of up to 2 coincidence cells. Most ran on the learned potential NEP89, and the learned potential PET-MAD ranked the best. The first two searches, which were independent, ended on the same energy. r²SCAN relaxed 3 candidates, and this is the lowest that ended soundly, or the simplest within 0.003 J/m² plus 0.7% of it. The cut is the weakest that the potential found among 47 flat and wavy ones.", "lab_check": "This sort missed its lab check, of clean boundaries in metals. The median of three of our higher-energy boundaries stood for a polycrystal. The energies were measured hot, and ours are at 0 K. Works of separation are unchecked.", "our_tests": "These are of samples from all our crystals. Of 62 boundaries searched again, about three times as long and from other seeds, 4 fell by 3 to 5% in energy and no other by over 1%. In 30, grains 1.7 times as thick changed the energy by 1.3% on average (at most 6.5%), and the excess volume by 0.03 Å (10% of its mean). Relaxing 13 again, with no symmetry and the program's own tolerances and test for saddles, left 12 within 0.5%, while one grain of the other transformed. On six, VASP's r²SCAN was within 3% of our DFT code's in the work of separation, and in the energy within 4%, or 0.003 J/m² for a twin of 0.02.", "geometry": {"relation": "The upper grain is the lower one turned by 180° about the boundary's normal.", "disorientation_deg": 20.1, "lower_grain's_directions": {"x": "[1-10]", "y": "[44-1]"}, "r²SCAN_lattice_constants_A": [3.303, 3.303, 3.303], "in_series": ["symmetric tilt about [1-10], at 20.1° (the tilt angle, which is 0° on (001))"]}, "boundary_energy_J_m2": {"r²SCAN": 0.962, "PBEsol": 1.052, "RPBE": 0.937}, "work_of_separation_J_m2": {"r²SCAN": 4.13, "PBEsol": 4.36, "RPBE": 3.54}, "agreement": "The methods agree on the sign of the boundary's energy, and span 12% of r²SCAN's value. The methods agree on the sign of the work of separation, and span 20% of r²SCAN's value.", "r²SCAN_plain_faces": {"about": "r²SCAN relaxed the perfect crystal's slab, 14 Å thick or more and in its smallest repeat, at the flat cut on this plane that the potential found weakest. Where the grains' planes differ, it's the mean of their two slabs. The work to those faces is the work of that cleaving less the boundary's energy.", "work_of_cleaving_the_perfect_crystal_J_m2": 5.08, "work_of_separation_to_those_faces_J_m2": 4.12}, "r²SCAN_form": {"about": "A bond joins atoms within 3.99 Å. An atom is disturbed if its nearest shells, of twelve or more atoms, lie, as a root mean square, over a tenth of the shortest bond from their places in either grain. A hole's radius is the distance from its middle to the nearest nucleus. Counts are for one boundary.", "excess_volume_A3_per_A2": 0.08, "repeat_in_coincidence_cells": 1, "repeat's_area_A2": 44.3, "the_boundary's_plane_is": "no mirror or glide plane", "disturbed_atoms_per_nm2": 31.6, "net_bonds_missing_per_nm2": 0.0, "bonds_cut_in_separation_per_nm2": 60.9, "shortest_distances_A": {"bicrystal": {"Nb–Nb": 2.56}, "bulk": {"Nb–Nb": 2.86}}, "roomiest_hole's_radius_A": {"bicrystal": 2.08, "bulk": 1.85}}, "r²SCAN_sites": {"about": "The 12 most disturbed of the boundary's unlike sites, and then the bulk's.", "columns": ["element", "height_over_the_boundary_A", "in_each_repeat", "bonds", "shortest_bond_A", "mean_bond_A", "voronoi_volume_A3", "bader_charge_e"], "rows": [["Nb", 0.0, 1, 12, 2.56, 2.95, 17.3, -0.18], ["Nb", 0.0, 1, 14, 2.71, 3.11, 19.1, 0.08], ["Nb", 0.77, 2, 13, 2.57, 3.03, 17.5, -0.13], ["Nb", 0.93, 2, 15, 2.71, 3.17, 19.1, 0.06], ["Nb", 1.54, 2, 14, 2.56, 3.08, 17.9, -0.04], ["Nb", 1.82, 2, 15, 2.71, 3.16, 18.8, 0.02], ["Nb", 2.31, 2, 14, 2.58, 3.06, 18.1, 0.01], ["Nb", 2.69, 2, 14, 2.74, 3.08, 18.3, -0.01], ["Nb", 3.1, 2, 14, 2.65, 3.05, 18.1, 0.04], ["Nb", 3.5, 2, 14, 2.76, 3.07, 18.2, -0.01], ["Nb", 3.9, 2, 14, 2.72, 3.05, 17.9, 0.04], ["Nb", 4.32, 2, 14, 2.77, 3.06, 18.1, -0.01], ["Nb", "bulk", null, 14, 2.86, 3.05, 18.0, 0.0]]}, "r²SCAN_other_forms": [{"repeat_in_coincidence_cells": 1, "boundary_energy_J_m2": 0.992, "excess_volume_A3_per_A2": 0.05}, {"repeat_in_coincidence_cells": 1, "boundary_energy_J_m2": 1.12, "excess_volume_A3_per_A2": 0.11}], "r²SCAN_structure": {"about": "The relaxed bicrystal, in Cartesian Å. One boundary lies at z = 12.69, and the other at about 0.", "cell": [[4.672, 0.0, 0.0], [2.336, 9.488, 0.0], [0.0, 0.0, 25.375]], "atoms": ["Nb 5.84 5.84 0.00", "Nb 3.50 7.98 0.00", "Nb 2.48 1.01 0.77", "Nb 4.85 3.23 0.93", "Nb 3.19 5.57 1.54", "Nb 5.52 7.90 1.82", "Nb 0.44 0.68 2.31", "Nb 2.76 3.01 2.69", "Nb 5.31 5.29 3.10", "Nb 3.01 7.61 3.50", "Nb 2.92 0.42 3.90", "Nb 5.21 2.73 4.32", "Nb 2.90 5.03 4.71", "Nb 5.27 7.33 5.12", "Nb 0.62 0.14 5.53", "Nb 2.92 2.44 5.94", "Nb 5.22 4.74 6.34", "Nb 2.92 7.04 6.75", "Nb 5.29 9.34 7.16", "Nb 0.60 2.15 7.57", "Nb 2.90 4.46 7.98", "Nb 5.21 6.76 8.37", "Nb 2.92 9.07 8.79", "Nb 3.01 1.88 9.18", "Nb 5.31 4.20 9.58", "Nb 2.76 6.48 10.00", "Nb 5.11 8.81 10.37", "Nb 0.85 1.59 10.87", "Nb 3.19 3.92 11.15", "Nb 4.85 6.26 11.76", "Nb 2.48 8.48 11.92", "Nb 1.17 3.65 12.69", "Nb 3.50 1.51 12.69", "Nb 4.53 8.48 13.46", "Nb 2.15 6.26 13.62", "Nb 3.81 3.92 14.22", "Nb 1.49 1.59 14.50", "Nb 6.57 8.81 15.00", "Nb 4.24 6.48 15.38", "Nb 1.70 4.20 15.79", "Nb 4.00 1.88 16.19", "Nb 4.09 9.07 16.59", "Nb 1.79 6.76 17.01", "Nb 4.11 4.46 17.39", "Nb 1.74 2.15 17.81", "Nb 6.39 9.34 18.21", "Nb 4.09 7.04 18.63", "Nb 1.79 4.74 19.03", "Nb 4.09 2.44 19.44", "Nb 1.72 0.14 19.85", "Nb 6.41 7.33 20.26", "Nb 4.11 5.03 20.67", "Nb 1.79 2.73 21.06", "Nb 4.09 0.42 21.47", "Nb 4.00 7.61 21.87", "Nb 1.70 5.29 22.27", "Nb 4.24 3.01 22.69", "Nb 1.90 0.68 23.06", "Nb 6.16 7.90 23.56", "Nb 3.81 5.57 23.84", "Nb 2.15 3.23 24.45", "Nb 4.53 1.01 24.60"]}, "notes_on_the_results": {"doubts": ["In r²SCAN the cleaved cell is spin-polarised."]}, "run_times": ["search for the boundary's low forms, on the learned potential NEP89 (in LAMMPS) and the learned potential PET-MAD, 2 runs: 347 to 348 s each on 16 vCPUs (AMD EPYC).", "r²SCAN relaxation of the bulk, in our DFT code (1 atoms): 16 s on 16 vCPUs (AMD EPYC).", "r²SCAN relaxation of one form of the boundary, with single points of it and of the perfect crystal, in our DFT code, 3 runs (60 to 62 atoms): 299 to 318 s each on 16 vCPUs (Intel Xeon 6975P-C).", "r²SCAN single points of the bicrystal and the perfect crystal, in our DFT code, 3 runs (60 to 62 atoms): 847 to 2,260 s each on 16 vCPUs (Intel Xeon).", "search for the weakest cut, on the learned potential PET-MAD (62 atoms): 53 s on 16 vCPUs (AMD EPYC).", "r²SCAN relaxation and single point of the cleaved cell, in our DFT code, 2 runs (35 to 62 atoms): 654 to 4,683 s each on 16 vCPUs (Intel Xeon, Intel Xeon 6975P-C).", "PBEsol relaxation of the bulk, in our DFT code (1 atoms): 12 s on 16 vCPUs (AMD EPYC).", "PBEsol single points of the bicrystal and the perfect crystal, in our DFT code (62 atoms): 373 s on 16 vCPUs (Intel Xeon 6975P-C).", "PBEsol single point of the cleaved cell, in our DFT code (62 atoms): 487 s on 16 vCPUs (Intel Xeon 6975P-C).", "RPBE relaxation of the bulk, in our DFT code (1 atoms): 12 s on 16 vCPUs (AMD EPYC).", "RPBE single points of the bicrystal and the perfect crystal, in our DFT code (62 atoms): 602 s on 16 vCPUs (Intel Xeon).", "RPBE single point of the cleaved cell, in our DFT code (62 atoms): 663 s on 16 vCPUs (Intel Xeon).", "search for the perfect crystal's weakest flat cut, on the learned potential PET-MAD (35 atoms): 22 s on 8 vCPUs (AMD EPYC)."]}